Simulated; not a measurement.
{"formula": "K8At5Br3", "space_group": "R-3m", "property": "point defect", "of": {"defect": "interstitial Li"}, "method": {"name": "r²SCAN+rVV10 supercell at one k-point, searched from several starting structures in PBEsol, corrected for its size, and set against HSE06's band edges", "program": "VASP 6.6.1, with our DFT code for the band edges and the permittivity, and pydefect 0.10.1 for the correction", "known_error": "This sort of defect wasn't checked systematically, but donors' levels deeper than 0.1 eV were 0.4 eV from measured ones on average, and anion vacancies' 0.6 eV; formation energies were 0.5 eV off for Schottky and Frenkel pairs, nearly all in halides, and a like calculation of neutral oxygen vacancies was 0.8 eV off."}, "notes": ["Charges from +1 to −1 were calculated, in a supercell of 48 atoms whose images lie 9.8 Å apart. There, at one mean-value k-point, away from Γ, VASP relaxed seven defect structures with PBEsol, and then, with r²SCAN+rVV10, the best at each charge that the defect held. A relaxation stops, often at its first step in the second functional, once it is predicted to gain under 4 meV more in the first or 8 meV in the second, and that gain is counted. One that runs out of steps may have up to 50 meV left. The size correction (after Kumagai and Oba) uses a static permittivity of 5.1.", "Only its likeliest places were calculated, so a lower one may have been missed. Only the nearest neighbours are listed, so longer bonds may be left out. HSE06 often makes so wide a gap too narrow, by a few tenths of an eV or, in the widest, by over 2 eV, so levels may lie further from one edge or both than is given, and one just inside the true gap may be missed. The edges' error also passes into the formation energies of charged states, and of those with a shallow or localised carrier.", "The remaining notes are on the crystal's structure and ground state.", "Nearly all the compounds of At from which the hull is built are copies of like elements' compounds, so a missing competing phase is likelier than usual.", "Spin–orbit coupling, left out unless a result names it, is strong in At. In our r²SCAN tests it raised four astatides' formation energies by 0.2 eV per At atom, lowered KAtF₄'s by as much, and narrowed the astatides' gaps by up to 0.9 eV.", "The gap in r²SCAN+rVV10 is typically 20 to 30% too narrow, by our tests.", "With spin–orbit coupling a gap in r²SCAN+rVV10 is usually too narrow, so it needn't be nearer the real one than the gap without."], "caution": "Some of these results are doubtful; see the notes after them.", "structure": {"cell": {"a": 9.811, "c": 24.129}, "sites": [["K", "6c", 0, 0, 0.2579], ["K", "18h", 0.1609, 0.8391, 0.5891], ["At", "3a", 0, 0, 0], ["At", "3b", 0, 0, 0.5], ["At", "9d", 0.5, 0, 0.5], ["Br", "9e", 0.5, 0, 0]], "relaxed_in": "r²SCAN+rVV10", "starting_structure": "a guess, made by putting other elements into another crystal's structure, with its cell estimated from like compounds, by learned potentials and a fit to DFT's volumes"}, "values": {"host_band_gap_eV": 4.01, "stable_charges": [1, 0], "transition_levels": [{"charges": "+1/0", "above_valence_band_eV": 3.85, "below_conduction_band_eV": 0.16, "kind": "shallow donor"}], "formation_energy_with_fermi_level_at_valence_band_top_eV": {"+1": -2.79, "0": 1.06}, "formation_energy_with_fermi_level_in_mid_gap_eV": -0.78, "growth_for_these_energies": {"favours_the_defect": "most", "chemical_potentials_from_elements_at_0_K_eV": {"Li": 0.0}, "in_equilibrium_with": ["elemental Li"]}}, "ground_state": {"method": "r²SCAN+rVV10", "program": "our DFT code", "energy_above_hull_meV_per_atom": 15, "magnetic_order": "none"}, "notes_on_the_results": {"notes": ["Aligned by the mean electrostatic potential, HSE06's valence-band top lies 0.32 eV below r²SCAN+rVV10's, and its conduction-band bottom 0.11 eV above r²SCAN+rVV10's, whose gap is 3.59 eV with the supercell's settings. These values leave out spin–orbit coupling, which narrows the ground state's gap by 0.81 eV. Unless it is said below, a deep level stays put while those edges move, so its depth changes by that edge's shift.", "The level (+1/0) is shallow: no deeper state of its electron was found by a search that began in PBEsol, and a hydrogen-like model with a calculated band mass of 0.31 free-electron masses binds it by roughly 0.16 eV.", "At a charge of +1, it has 4 At at 2.84 to 2.93 Å and 3 K at 3.44 Å.", "With the Fermi level at the valence-band top, the formation energy is 5.88 eV at a charge of −1. By these runs that charge is never stable, and in a larger cell the defect may not keep it.", "With the Fermi level less than 2.79 eV above the valence-band top its energy is below zero, so it would form until it had pushed the Fermi level back."]}, "run_times": {"this_property": ["Our DFT code, r²SCAN single point, 2 runs (16 atoms): 23 s (16 k-points) and 52 s (4×4×4 k-mesh) on 4 vCPUs (Intel Xeon).", "Our DFT code, r²SCAN single point with band energies (16 atoms, 16 k-points, bands at 26 k-points): 18 s on 16 vCPUs (Intel Xeon).", "Our DFT code, r²SCAN single point with band energies, 2 runs (16 atoms): 22 s (16 k-points, bands at 3 k-points) and 43 s (3×3×3 k-mesh, bands at 4 k-points) on 4 vCPUs (Intel Xeon).", "Our DFT code, HSE06 single point (16 atoms, 2×2×2 k-mesh): 39 s on 16 vCPUs (AMD EPYC).", "Our DFT code, r²SCAN DFPT Γ-point phonons, permittivity and Born charges with their ground state (16 atoms, 16 k-points, 144-point k-mesh for the field's response in a reduced basis): 12 min on 16 vCPUs (Intel Xeon).", "pydefect, finite-size charge corrections, 7 runs: 2 to 3 s each on 4 vCPUs (Intel Xeon), summing to 17 s.", "Its runs, timed or not, include those on the perfect crystal, and any on an element, but not those behind its hull of competing phases."]}}